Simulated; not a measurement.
{"material": "amorphous SiO₂/largely crystalline HfO₂ with an oxide layer of Cs, at 3.6×10¹⁴ cations/cm²", "family": "thinner and thicker dipole layers between amorphous silica and largely crystalline hafnia", "design": {"dopant": "Cs", "codopant": null, "share": 50, "cations": 4}, "added_cations_1e14_per_cm2": {"Cs": 3.63}, "method": "Learned potentials made this structure. NEP89 quenched the two films, and PET-MAD relaxed them, and then, with every mass set to 25 u, melted the middle of the stack at 5000 K, held it at 3200 K for 4.5 ps, cooled it to 1400 K in 9 ps and then to 100 K, and relaxed it. r²SCAN at 500 eV (PAW, Γ point, dipole correction) then relaxed it for up to 12 steps, towards 0.12 eV/Å. Atoms tagged 0 stayed where the potentials put them, and those tagged 2 moved as one body. The undoped stacks' and crystalline oxides' values were calculated beforehand in the DFT code, with the same PAW files. A threshold shift is the vacuum step of a blank, which is the same stack with a layer of HfO₂, less this stack's. The blank's layer has as many cations as this one. What HSE06 adds to the blank is taken from a blank with eight. No cell was tested for whether bonds still join the silica to the hafnia.", "check_against_measurements": "At this dose the method failed its check. With La, Al and Y, mean shifts from the blank were 0.165 V off, where predicting no shift gives 0.166, though the three came out in the measured order. From the stack with no layer, which wasn't the check's zero, they were 0.05 V off. The measured values were interpolated or scaled from other doses, and the other elements and quantities are unchecked at this one. No measured shift was compared for Cs.", "limits": "There is no silicon channel, gate metal or fixed charge, and the layer was put at the interface by hand. The potentials have no explicit long-range electrostatics. PET-MAD's energies favour large dipoles more than r²SCAN's do, so it probably exaggerates differences between layers. The slab's free faces can set its gap. The melt's height is fixed by an assumed volume for each oxide, which the added thickness mostly repeats.", "note": "This is one small glass. Its step scatters from glass to glass by 0.6 to 1.2 V, depending on the layer, so only the mean of many is a prediction. A state's shares are as the DFT code divides it among the atoms, and another division would give other shares.", "zero_of_the_shifts": "The blank only adds HfO₂ to HfO₂, which should shift nothing, yet its vacuum step lies 0.21 ± 0.05 V from that of the stack with no layer, for an unknown cause. So the zero of these shifts is unsure by about that much, and those from the blank were mostly more negative than the measured ones.", "threshold_shift_of_all_cells_V": {"mean": -1.535, "standard_error": 0.116, "cells": 126, "mean_from_the_stack_with_no_layer": -1.317}, "r2SCAN": {"vacuum_step_hafnia_less_silica_eV": 0.344, "slab_gap_eV": 3.547, "highest_filled_state_shares": {"Si": 0.0, "O": 0.94, "Hf": 0.04, "Cs": 0.02}, "lowest_empty_state_shares": {"Si": 0.23, "O": 0.7, "Hf": 0.01, "Cs": 0.06}, "threshold_shift_V": -2.164, "largest_force_left_eV_per_angstrom": 0.865, "dopants": {"Cs": {"effective_coordination_number": 6.47, "oxygen_bond_angstrom": 3.119, "share_of_its_oxygens_on_Si": 0.46, "share_of_its_oxygens_on_Hf": 0.58}}, "Si_O_Si_bridges": 48, "oxygens_on_one_Si": 1, "O_O_bonds": 0}, "structure_from_the_learned_potentials": {"cell_angstrom": [10.5, 10.5, 29.0], "elements": "Si Si Si O O O O O Si O O O O O O O O O Si O Si O O O Si O O O O O Si O Si O O Si Si O Si Si Si O O O Si O O O Si O O Si O Si Si O O O O O O O O Si O O O Si Si O Si Si Hf O O Hf Hf O Hf O O O O O O Hf O Hf O Hf Hf O O Hf Hf O O O O Hf O O Hf O O O O Hf Hf Hf O Hf O O O O O Hf O O O O O Hf O Hf Hf O Hf O O O Hf O Hf O O O O O Hf O O O O O Cs Cs Cs Cs", "tags": "101000110010010110110100101010110101100011110110011011010001100101011000122122212221121222221212122211121121112211112121112121221111222221211121111111", "positions_angstrom": [[4.989, 8.123, 11.526], [5.356, 6.507, 6.092], [5.493, 1.669, 9.423], [4.18, 5.397, 5.931], [1.628, 4.806, 5.859], [1.114, 8.47, 8.026], [4.58, 2.447, 10.526], [4.789, 3.91, 12.673], [8.049, 5.33, 6.303], [6.78, 2.412, 8.756], [1.822, 10.12, 12.667], [6.089, 2.103, 6.24], [2.906, 4.525, 8.155], [2.654, 5.391, 12.659], [0.042, 10.028, 6.227], [8.753, 3.164, 11.829], [5.037, 6.71, 12.328], [6.75, 5.894, 5.498], [2.974, 5.583, 9.37], [5.937, 9.241, 12.264], [1.043, 8.726, 6.434], [5.52, 7.977, 10.012], [2.514, 9.02, 5.874], [9.442, 9.755, 8.56], [0.376, 1.793, 9.697], [4.476, 9.098, 7.778], [3.427, 8.589, 11.417], [7.927, 3.803, 6.812], [2.869, 2.057, 12.662], [8.487, 1.21, 7.009], [9.707, 4.189, 10.979], [1.654, 1.251, 10.542], [0.017, 8.71, 9.183], [10.48, 5.133, 12.081], [3.513, 2.834, 6.218], [1.603, 1.151, 12.168], [9.16, 1.579, 11.882], [0.571, 7.324, 5.773], [4.574, 1.642, 6.591], [4.758, 7.742, 8.612], [4.385, 2.433, 12.132], [9.533, 1.137, 10.373], [6.138, 0.451, 10.312], [5.406, 1.302, 12.736], [0.358, 5.767, 6.212], [0.296, 3.363, 10.091], [0.876, 9.181, 10.464], [5.62, 6.753, 7.674], [9.351, 6.058, 8.738], [1.622, 5.837, 10.254], [8.867, 5.036, 9.907], [4.083, 9.208, 6.197], [4.088, 5.171, 10.484], [1.367, 5.948, 11.85], [9.804, 0.37, 7.431], [9.677, 7.399, 9.589], [4.896, 7.964, 5.472], [0.142, 5.61, 7.833], [4.504, 1.344, 8.196], [7.919, 0.638, 12.367], [5.032, 5.702, 15.061], [0.369, 1.413, 8.136], [4.37, 0.25, 5.773], [4.202, 5.324, 12.117], [9.456, 5.36, 5.477], [1.198, 7.489, 12.362], [3.315, 7.041, 8.778], [1.85, 8.824, 11.696], [6.379, 0.274, 11.904], [8.207, 6.273, 7.624], [3.06, 4.377, 6.532], [7.349, 2.369, 7.22], [5.937, 6.721, 16.357], [9.897, 5.208, 23.471], [6.4, 8.015, 23.527], [7.365, 9.51, 16.824], [1.15, 9.166, 23.096], [9.899, 10.458, 23.472], [8.147, 3.916, 23.1], [8.386, 10.39, 18.515], [1.149, 7.696, 21.705], [1.147, 5.172, 21.513], [2.897, 5.209, 23.467], [4.882, 3.301, 18.39], [3.416, 1.119, 17.023], [2.899, 1.333, 21.997], [6.33, 0.802, 17.199], [8.15, 9.165, 23.1], [6.395, 2.766, 23.528], [6.398, 1.329, 22.002], [1.148, 3.916, 23.095], [8.146, 2.445, 21.714], [6.298, 1.356, 19.946], [2.899, 6.583, 21.997], [8.176, 5.362, 18.834], [4.657, 10.422, 21.514], [6.737, 8.29, 15.306], [2.899, 8.019, 23.522], [4.654, 5.173, 21.515], [4.649, 3.916, 23.098], [6.39, 5.882, 19.772], [0.774, 6.701, 17.371], [1.085, 6.065, 19.179], [8.149, 7.696, 21.711], [4.551, 6.334, 17.915], [9.151, 9.46, 15.867], [8.148, 5.169, 21.517], [4.769, 8.15, 19.209], [1.062, 2.852, 19.404], [4.759, 1.299, 18.439], [4.651, 7.697, 21.709], [9.896, 1.33, 22.0], [2.396, 4.426, 19.028], [9.898, 1.74, 19.988], [3.724, 9.786, 18.92], [6.564, 8.622, 19.943], [8.148, 10.42, 21.517], [8.066, 1.708, 19.202], [6.398, 5.206, 23.474], [1.577, 9.497, 16.522], [3.038, 6.764, 19.896], [7.887, 3.462, 18.435], [1.147, 10.422, 21.513], [10.462, 8.534, 17.093], [9.902, 8.018, 23.523], [8.521, 8.772, 19.731], [4.652, 9.166, 23.098], [1.146, 2.445, 21.706], [1.954, 0.144, 18.118], [5.614, 8.54, 17.463], [2.725, 1.59, 19.764], [10.28, 4.516, 19.034], [6.4, 6.58, 22.001], [4.649, 2.447, 21.708], [9.898, 6.581, 21.999], [6.399, 10.456, 23.476], [2.9, 10.459, 23.466], [0.895, 1.834, 17.792], [2.896, 2.769, 23.521], [8.406, 7.951, 17.927], [4.444, 4.954, 19.322], [0.313, 9.342, 18.839], [9.899, 2.768, 23.524], [9.689, 6.86, 19.889], [0.095, 1.54, 12.703], [7.488, 5.649, 17.007], [2.651, 4.066, 15.943], [6.704, 3.231, 15.538], [8.698, 7.772, 13.524], [3.953, 9.648, 15.036]]}, "structure_after_r2SCAN": {"cell_angstrom": [10.5, 10.5, 29.0], "elements": "Si Si Si O O O O O Si O O O O O O O O O Si O Si O O O Si O O O O O Si O Si O O Si Si O Si Si Si O O O Si O O O Si O O Si O Si Si O O O O O O O O Si O O O Si Si O Si Si Hf O O Hf Hf O Hf O O O O O O Hf O Hf O Hf Hf O O Hf Hf O O O O Hf O O Hf O O O O Hf Hf Hf O Hf O O O O O Hf O O O O O Hf O Hf Hf O Hf O O O Hf O Hf O O O O O Hf O O O O O Cs Cs Cs Cs", "tags": "101000110010010110110100101010110101100011110110011011010001100101011000122122212221121222221212122211121121112211112121112121221111222221211121111111", "positions_angstrom": [[4.948, 8.14, 11.487], [5.356, 6.507, 6.092], [5.487, 1.676, 9.422], [4.18, 5.397, 5.931], [1.628, 4.806, 5.859], [1.114, 8.47, 8.026], [4.525, 2.43, 10.476], [4.816, 3.828, 12.662], [8.049, 5.33, 6.303], [6.78, 2.412, 8.756], [1.748, 10.115, 12.649], [6.089, 2.103, 6.24], [2.906, 4.525, 8.155], [2.52, 5.322, 12.74], [0.042, 10.028, 6.227], [8.704, 3.17, 11.797], [5.049, 6.785, 12.306], [6.75, 5.894, 5.498], [3.026, 5.566, 9.47], [5.908, 9.258, 12.215], [1.043, 8.726, 6.434], [5.534, 8.023, 9.984], [2.514, 9.02, 5.874], [9.442, 9.755, 8.56], [0.348, 1.796, 9.697], [4.476, 9.098, 7.778], [3.394, 8.634, 11.365], [7.927, 3.803, 6.812], [2.819, 2.056, 12.629], [8.487, 1.21, 7.009], [9.677, 4.192, 10.966], [1.62, 1.245, 10.527], [0.017, 8.71, 9.183], [10.429, 5.134, 12.064], [3.513, 2.834, 6.218], [1.559, 1.146, 12.151], [9.117, 1.587, 11.866], [0.571, 7.324, 5.773], [4.574, 1.642, 6.591], [4.758, 7.742, 8.612], [4.332, 2.436, 12.083], [9.498, 1.142, 10.358], [6.154, 0.458, 10.274], [5.337, 1.275, 12.664], [0.358, 5.767, 6.212], [0.254, 3.366, 10.066], [0.845, 9.198, 10.455], [5.62, 6.753, 7.674], [9.351, 6.058, 8.738], [1.583, 5.838, 10.234], [8.838, 5.037, 9.883], [4.083, 9.208, 6.197], [4.011, 5.232, 10.696], [1.346, 5.924, 11.838], [9.804, 0.37, 7.431], [9.66, 7.406, 9.571], [4.896, 7.964, 5.472], [0.142, 5.61, 7.833], [4.504, 1.344, 8.196], [7.878, 0.651, 12.355], [4.48, 5.567, 14.301], [0.369, 1.413, 8.136], [4.37, 0.25, 5.773], [4.193, 5.373, 12.605], [9.456, 5.36, 5.477], [1.178, 7.483, 12.33], [3.315, 7.041, 8.778], [1.818, 8.819, 11.679], [6.344, 0.278, 11.872], [8.207, 6.273, 7.624], [3.06, 4.377, 6.532], [7.349, 2.369, 7.22], [5.342, 6.371, 15.916], [9.328, 4.924, 23.117], [5.831, 7.73, 23.172], [6.79, 9.16, 16.487], [0.581, 8.882, 22.741], [9.33, 10.173, 23.118], [7.578, 3.631, 22.746], [7.716, 10.164, 18.176], [0.58, 7.412, 21.351], [0.578, 4.887, 21.159], [2.328, 4.924, 23.112], [4.314, 2.99, 18.016], [2.783, 0.88, 16.731], [2.33, 1.048, 21.642], [5.604, 0.362, 16.748], [7.581, 8.88, 22.745], [5.826, 2.481, 23.173], [5.828, 1.044, 21.648], [0.579, 3.632, 22.74], [7.577, 2.16, 21.359], [5.72, 1.096, 19.584], [2.33, 6.298, 21.642], [7.612, 5.139, 18.513], [4.088, 10.137, 21.16], [6.254, 7.894, 14.964], [2.33, 7.734, 23.168], [4.085, 4.888, 21.161], [4.08, 3.631, 22.743], [5.79, 5.671, 19.384], [0.202, 6.447, 17.056], [0.524, 5.804, 18.856], [7.58, 7.411, 21.356], [3.946, 5.872, 17.398], [8.578, 9.212, 15.555], [7.578, 4.884, 21.162], [4.211, 7.832, 18.866], [0.501, 2.603, 19.1], [4.187, 0.98, 18.097], [4.082, 7.412, 21.354], [9.327, 1.045, 21.645], [1.83, 4.154, 18.695], [9.368, 1.44, 19.651], [3.189, 9.469, 18.517], [5.976, 8.389, 19.576], [7.579, 10.135, 21.163], [7.526, 1.476, 18.961], [5.829, 4.922, 23.12], [1.009, 9.237, 16.232], [2.506, 6.496, 19.508], [7.32, 3.222, 18.167], [0.578, 10.137, 21.158], [9.894, 8.28, 16.782], [9.332, 7.733, 23.168], [7.94, 8.541, 19.405], [4.083, 8.882, 22.743], [0.577, 2.16, 21.351], [1.353, -0.101, 17.832], [5.077, 8.071, 17.1], [2.148, 1.289, 19.421], [9.716, 4.252, 18.692], [5.831, 6.295, 21.646], [4.08, 2.162, 21.353], [9.329, 6.296, 21.644], [5.83, 10.172, 23.121], [2.331, 10.174, 23.111], [0.31, 1.602, 17.473], [2.327, 2.484, 23.166], [7.856, 7.677, 17.612], [3.871, 4.64, 18.933], [-0.322, 9.107, 18.525], [9.33, 2.483, 23.17], [9.117, 6.579, 19.54], [0.054, 1.561, 12.684], [6.871, 5.363, 16.65], [2.022, 3.607, 15.657], [6.559, 2.795, 15.304], [8.398, 7.42, 13.246], [3.503, 9.42, 14.87]]}, "run_times": ["melt and quench of 2 cells with the learned potential PET-MAD, 64 runs (150 atoms): 2,106 to 4,467 s each on 4 vCPUs (AMD EPYC, Intel Xeon).", "r²SCAN relaxation, 127 runs (150 atoms): 109 to 1,030 s each on 16 vCPUs (AMD EPYC, Intel Xeon).", "HSE06 single point, 4 runs (150 atoms): 405 to 669 s each on 16 vCPUs (AMD EPYC, Intel Xeon)."]}